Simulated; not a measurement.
{"formula": "TlSbP2Se6", "space_group": "P2_1", "property": "orbital make-up of the electronic states", "method": {"name": "r²SCAN+rVV10, with Löwdin's projections of the states", "program": "our DFT code", "known_error": "In our tests on 61 crystals, our DFT code and VASP agreed within 0.05 eV on a centre and 1 point on a share nine times in ten, but another choice of orbitals often changes a share by 10 to 60% of itself, and typically moves a centre by 0.1 eV, or by 0.3 for an early metal's d and 0.7 for a metal's p."}, "notes": ["Our DFT code projects the states on free atoms' orbitals, made orthogonal by Löwdin's method, and our own script averages over energy, so counts and shares are approximate.", "A shell's centre is the mean energy of the middle 80% of its filled states, over all its element's atoms, and its marks are the means around their 10% and 90% points. Its count includes its share of the bonds, so a formally empty shell has one too.", "Energies are from the valence-band top, and states are counted down to −17 eV. A shell may have gaps between its marks, so its centre is a mean and needn't be a level. Weight in a distant band can pull a mark far out, and the centre too.", "The shares of the highest filled and the lowest empty state are means over any states that are degenerate with them. Those within 0.3 eV can differ, since a flatter band nearby can outweigh that state.", "The rest of the states lies in shells that aren't named, such as most elements' outer s, or in no orbital, as between the atoms.", "These states are calculated without spin–orbit coupling, which would split Sb 5p, Se 4p and Tl 6p.", "The remaining notes are on the crystal's structure and ground state.", "The gap in r²SCAN+rVV10 is typically 20 to 30% too narrow, by our tests."], "structure": {"cell": {"a": 6.867, "b": 7.917, "c": 9.946, "beta": 90.57}, "sites": [["Tl", "2a", 0.1873, 0, 0.0028], ["Sb", "2a", 0.3176, 0.7172, 0.4847], ["P", "2a", 0.1943, 0.2945, 0.3213], ["P", "2a", 0.3017, 0.5068, 0.1902], ["Se", "2a", 0.0768, 0.7011, 0.7634], ["Se", "2a", 0.086, 0.7041, 0.2254], ["Se", "2a", 0.1533, 0.4147, 0.5238], ["Se", "2a", 0.3394, 0.4115, 0.9924], ["Se", "2a", 0.4214, 0.0967, 0.3208], ["Se", "2a", 0.4315, 0.0873, 0.6967]], "relaxed_in": "r²SCAN+rVV10", "starting_structure": "a calculated one from the Materials Project"}, "values": {"filled_shells": {"Tl 6s": {"electrons_per_atom": 1.9, "centre_eV": -4.01, "lower_mark_eV": -5.6, "upper_mark_eV": -0.5}, "Tl 6p": {"electrons_per_atom": 1.0, "centre_eV": null, "lower_mark_eV": null, "upper_mark_eV": -1.0}, "Sb 5s": {"electrons_per_atom": 1.9, "centre_eV": -8.33, "lower_mark_eV": -12.1, "upper_mark_eV": -2.0}, "Sb 5p": {"electrons_per_atom": 2.4, "centre_eV": null, "lower_mark_eV": null, "upper_mark_eV": -1.6}, "P 3p": {"electrons_per_atom": 3.0, "centre_eV": null, "lower_mark_eV": null, "upper_mark_eV": -2.6}, "Se 4p": {"electrons_per_atom": 4.4, "centre_eV": -2.38, "lower_mark_eV": -6.2, "upper_mark_eV": -0.5}}, "shares_within_0.3_eV_of_the_valence_band_top_percent": {"Se 4p": 79, "Tl 6s": 12, "P 3p": 2, "Sb 5p": 1, "Sb 5s": 1, "Tl 6p": 1, "the rest": 4}, "shares_within_0.3_eV_of_the_conduction_band_bottom_percent": {"Sb 5p": 35, "Se 4p": 33, "P 3p": 9, "Tl 6p": 6, "the rest": 16}, "shares_of_the_highest_filled_state_percent": {"Se 4p": 78, "Tl 6s": 18, "P 3p": 1, "the rest": 3}, "shares_of_the_lowest_empty_state_percent": {"Sb 5p": 34, "Se 4p": 29, "Tl 6p": 10, "P 3p": 10, "the rest": 17}}, "ground_state": {"method": "r²SCAN+rVV10", "program": "our DFT code", "energy_above_hull_meV_per_atom": 0, "magnetic_order": "none"}, "notes_on_the_results": {"notes": ["Part of Tl 6p lies far down, among the s bands, which pull its lower mark down to −13.8 eV, and can pull its centre too, which comes out at −3.92 eV, so neither is given as a value.", "Part of Sb 5p lies far down, among the s bands, which pull its lower mark down to −10.3 eV, and can pull its centre too, which comes out at −3.76 eV, so neither is given as a value.", "Part of P 3p lies far down, among the s bands, which pull its lower mark down to −13.2 eV, and can pull its centre too, which comes out at −6.42 eV, so neither is given as a value."]}, "run_times": {"this_property": ["Our DFT code, r²SCAN+rVV10 single point with density of states (20 atoms, 48 k-points, 336-point k-mesh for the density of states): 2.3 min on 16 vCPUs (AMD EPYC)."]}}